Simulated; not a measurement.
{"formula": "Nb2O5", "space_group": "C2/m", "property": "point defect", "of": {"defect": "Pm on Nb's site"}, "method": {"name": "r²SCAN supercell at one k-point, searched from several starting structures in PBEsol, relaxed in VASP, given its energies by single points in our DFT code, corrected for its size, and set against HSE06's band edges, with VASP's changes of energy in a larger supercell of 140 atoms, with the 4f electrons of Pm held in the core, as many as Pm³⁺ has", "program": "VASP 6.6.1 for the supercells' structures, with our DFT code for their energies, our DFT code for the band edges and the permittivity, and pydefect 0.10.1 for the correction", "known_error": "This sort of defect wasn't checked systematically, but donors' levels deeper than 0.1 eV were 0.4 eV from measured ones on average, and anion vacancies' 0.6 eV; any level at which the 4f shell of Pm gains or loses an electron is missing, and so is any charge that needs one; formation energies were 0.5 eV off for Schottky and Frenkel pairs, nearly all in halides, and a like calculation of neutral oxygen vacancies was 0.8 eV off; those tests had no larger supercell. All those tests but the oxygen vacancies' had VASP's energies for the supercells, and not our DFT code's. The cells weren't relaxed again in our DFT code, which would usually change the energies only slightly."}, "notes": ["Charges from 0 to −2 were calculated, in a supercell of 63 atoms whose images lie 9.5 Å apart. There, at one mean-value k-point, away from Γ, VASP relaxed 19 defect structures with PBEsol, and then, with r²SCAN, the best at each charge that the defect held. A relaxation stops, often at its first step in the second functional, once it is predicted to gain under 4 meV more in the first or 8 meV in the second, and that gain is counted. One that runs out of steps may have up to 50 meV left. The size correction (after Kumagai and Oba) uses a static permittivity of 12 to 27 by axis.", "O₂ is taken as no richer than at 1000 K and 1 bar, and all else is at 0 K.", "This Pm has no valence electron left to give once the defect's charge is −2, so at 0 the further holes are on the host's atoms, some of which may have formed a new bond. Only the nearest neighbours are listed, so longer bonds may be left out. In such a compound of Nb, HSE06's gap may be too wide as well as too narrow, and the levels' depths err with it. The edges' error also passes into the formation energies of charged states, and of those with a shallow or localised carrier.", "The remaining notes are on the crystal's structure and ground state.", "The gap in r²SCAN is typically 20 to 30% too narrow, by our tests."], "caution": "Some of these results are doubtful; see the notes after them.", "structure": {"cell": {"a": 12.895, "b": 3.824, "c": 3.983, "beta": 90.7}, "sites": [["Nb", "4i", 0.1463, 0, 0.0664], ["O", "2a", 0, 0, 0], ["O", "4i", 0.1487, 0, 0.512], ["O", "4i", 0.3152, 0, 0.996]], "relaxed_in": "r²SCAN", "starting_structure": "a calculated one from the Materials Project"}, "values": {"host_band_gap_eV": 3.72, "stable_charges": [0, -2], "further_charges_may_be_stable": true, "transition_levels": [{"charges": "0/-2", "above_valence_band_eV": 1.62, "below_conduction_band_eV": 2.11}], "formation_energy_with_fermi_level_at_valence_band_top_eV": {"0": 4.46, "-1": 6.25, "-2": 7.69}, "formation_energy_with_fermi_level_in_mid_gap_eV": 3.97, "growth_for_these_energies": {"favours_the_defect": "most", "chemical_potentials_from_elements_at_0_K_eV": {"Pm": -8.79, "Nb": -7.33}, "in_equilibrium_with": ["O₂ gas at 1000 K and 1 bar", "solid PmNbO₄ (structure by analogy)"]}}, "ground_state": {"method": "r²SCAN", "program": "our DFT code", "energy_above_hull_meV_per_atom": 8, "magnetic_order": "none"}, "notes_on_the_results": {"notes": ["Aligned by the mean electrostatic potential, HSE06's valence-band top lies 0.70 eV below r²SCAN's, and its conduction-band bottom 0.34 eV above r²SCAN's, whose gap is 2.69 eV with the supercell's settings. Unless it is said below, a deep level stays put while those edges move, so its depth changes by that edge's shift.", "The formation energies and levels are from single points in our DFT code with r²SCAN, at the same k-point, on the structures that VASP relaxed: the perfect cell's and the defect's at charges of 0, −1 and −2. The elements' energies are our DFT code's too, as the chemical potentials are. The structures, the spins, the orbitals that decide which states count, the changes in the larger supercell and the relaxation that follows a capture are VASP's. So are r²SCAN's own gap and band edges above. Our DFT code holds the 4f electrons of Pm in the core too, with an f projector that was set by agreement with VASP.", "With r²SCAN, VASP also relaxed the states that are stable or nearly so in a larger supercell, of 140 atoms whose images lie 12.9 Å apart, and corrected them likewise. That changed their energies by +0.25 eV at 0, +0.24 eV at −1 and +0.26 eV at −2. The results include those changes, while the structures, the relaxation that follows a capture and any other state's energy are the first cell's. Counting from the valence-band top, the first cell alone gave (0/−2) at 1.61 eV. A still larger cell might move the formation energy by up to as much again, either way.", "The level (0/−2) takes more than one electron at once (negative U), and there the charge −1 lies 0.18 eV higher.", "At a charge of −2, it has 6 O at 2.14 to 2.54 Å, where Nb had 6 O at 1.77 to 2.21 Å. At a charge of 0, it has 5 O at 2.20 to 2.45 Å, where Nb had 6 O at 1.77 to 2.21 Å (of which 1 O is now 3.16 Å away), and lies 0.5 Å off the site, and one O atom has moved 2.2 Å away from the defect's site.", "At a charge of 0 the defect can capture an electron from the conduction-band bottom, which frees 1.93 eV. Its luminescence isn't settled, since with the atoms held the charge of −1 didn't stay on the defect, so these numbers are only for information. The atoms then move, and give 2.02 eV to phonons, which is more than that, so it gives off no light. Of that relaxation, 0.16 eV is the correction for the cell's size, mostly for the ions' polarisation beyond it. The motion and its forces are only those within the cell. By the forces that set off that motion, the phonons' mean energy is 12 meV, and so the Huang–Rhys factor is 174. The two states' parabolas cross 0.00 eV up, which is the classical barrier to capture without light. Any error in HSE06's gap passes into these energies. This capture is at the level (0/−1), 1.80 eV above the valence-band top and 1.93 eV below the conduction-band bottom. That isn't among the levels above, since the state at a charge of −1 misses being stable by 0.18 eV where it comes nearest. In that state, with one unpaired electron and 84% of the atoms' spin on two O, it has 6 O at 2.17 to 2.44 Å, where Nb had 6 O at 1.77 to 2.21 Å, and lies 0.3 Å off the site, and one O atom has moved 1.2 Å away from the defect's site. The atoms' path between the two charges isn't known, so the phonons' energy, the Huang–Rhys factor and the barrier can't be trusted. This isn't the light of a transition within Pm's own d or f shells, which wasn't calculated.", "The 4f electrons of Pm are held in the core, so any band edge, level or trapping that they would bring is left out. No run was made at a positive charge, since the search stops where PBEsol shows no level of the defect's own for more holes, so such a state isn't ruled out.", "The remaining notes are on the crystal's structure and ground state.", "The crystal lies 8 meV per atom above another structure of this formula, a measured one (COD 1528678) in space group C2/c."]}, "run_times": {"this_property": ["Our DFT code, r²SCAN single point, 2 runs: 2 s (7 atoms, 100 k-points) and 20 s (63 atoms, 1 k-point) on 4 vCPUs.", "Our DFT code, r²SCAN single point, 3 runs (63 atoms, 1 k-point): from 12 s (charged cell) to 20 s (spin-polarised, charged cell) on 16 vCPUs (Intel Xeon), summing to 45 s.", "Our DFT code, HSE06 single point with band energies (7 atoms, 100 k-points, bands at 3 k-points): 19 s on 16 vCPUs (AMD EPYC).", "Our DFT code, r²SCAN single point with band energies (7 atoms, 192 k-points, bands at 4 k-points): 5 s on 4 vCPUs (Intel Xeon Platinum 8488C).", "Our DFT code, r²SCAN DFPT Γ-point phonons, permittivity and Born charges with their ground state (7 atoms, 100 k-points, further k-points of its own for the field's response): 43 s on 4 vCPUs (Intel Xeon 6975P-C).", "pydefect, finite-size charge corrections, 14 runs: 2 to 5 s each on 4 vCPUs (AMD EPYC), summing to 33 s.", "Its runs, timed or not, include those on the perfect crystal, and any on an element, but not those behind its hull of competing phases."]}}